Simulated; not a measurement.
{"formula": "Ag3HgBr2F6", "space_group": "C2/m", "property": "band gap", "method": {"name": "HSE06, without phonons or spin–orbit coupling, but for the values that name the coupling", "program": "dft", "known_error": "We have no test on such magnets, and in our tests on 44 magnetic insulators of 3d metals HSE06 missed the measured gap by 0.7 eV on average."}, "notes": ["Whether the gap is direct is judged in the zone of the magnetic cell, which is twice as large as the crystal's primitive cell and folds its bands.", "That is with the moments along c, and is only an estimate, since a magnet's band edges may be other states in the two methods.", "The remaining notes are on the crystal's structure and ground state.", "r²SCAN can choose the wrong magnetic order, or give one to a crystal that really has none."], "caution": "The crystal's structure or ground state is in some doubt; see the notes after the results.", "values": {"band_gap_eV": 1.43, "gap_type": "indirect", "least_direct_gap_eV": 1.48, "band_gap_with_spin_orbit_eV": 1.42, "sizes_of_the_largest_moments_within_atomic_spheres_μB": {"Ag": 0.56, "Br": 0.22}}, "structure": {"cell": {"a": 12.67, "b": 6.876, "c": 5.536, "beta": 105.96}, "sites": [["Ag", "2a", 0, 0, 0], ["Ag", "4f", 0.25, 0.25, 0.5], ["Hg", "2d", 0, 0.5, 0.5], ["Br", "4i", 0.1909, 0, 0.7781], ["F", "4i", 0.344, 0, 0.3035], ["F", "8j", 0.0901, 0.2176, 0.2459]], "relaxed_in": "r²SCAN", "starting_structure": "a calculated one from the Alexandria database"}, "ground_state": {"method": "r²SCAN", "program": "dft", "energy_above_hull_meV_per_atom": 69, "band_gap_eV": 0.13, "band_gap_with_spin_orbit_eV": 0.12, "magnetic_order": "antiferromagnetic"}, "notes_on_the_results": {"notes": ["The gap with spin–orbit coupling is HSE06's, less the 0.01 eV that the coupling takes from the gap in r²SCAN on this structure.", "The coupling changes the ground state's gap by at most a third, and on average narrows its direct gaps by under a third of the least one, so the bands are taken not to be inverted by it.", "The remaining notes are on the crystal's structure and ground state.", "The ground state's band edges weren't searched for again with spin–orbit coupling, so its gap with that may be too wide."]}, "run_times": {"this_property": ["HSE06 single point with band energies, 2 runs (24 atoms, 18 k-points, bands at 5 k-points, spin-polarised): 77 to 97 s each on 16 vCPUs (Intel Xeon)."]}}